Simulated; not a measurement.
{"formula": "C17H11NdO11", "space_group": "P-1", "property": "Bader charges", "method": {"name": "r²SCAN+rVV10, with Bader's analysis of the density", "program": "our DFT code", "known_error": "In our tests on ten compounds of lanthanides with 4f in the core, our DFT code's charge on the lanthanide was 0.03 to 0.08 e higher than VASP's, and no other element's differed by more."}, "notes": ["Sites are numbered by element in the order of the structure's list, and are given only where an element's atoms differ by 0.05 e or more.", "A Bader charge is not an oxidation state: in a salt it's usually smaller, and in an alloy it also counts how the atoms share the space.", "Our own script averages the atoms' charges, and gives any maximum of the density on a bond between two like atoms of a non-metal or metalloid to those atoms.", "The remaining notes are on the crystal's structure and ground state.", "Nd is calculated as trivalent, with its 4f electrons held in the core, so their moment and levels are left out. Its PAW file is pslibrary's, regenerated with an added f projector that was set by agreement with VASP.", "The gap in r²SCAN+rVV10 is usually too narrow, but the 4f levels that are left out, above all Pr's and Tb's, can really lie inside a wide gap, and make the real one narrower still."], "structure": {"cell": {"a": 8.808, "b": 8.715, "c": 12.559, "alpha": 81.83, "beta": 69.72, "gamma": 60.02}, "sites": [["Nd", "2i", 0.0831, 0.27, 0.0862], ["H", "2i", 0.0553, 0.0432, 0.348], ["H", "2i", 0.0635, 0.5384, 0.2709], ["H", "2i", 0.1367, 0.501, 0.6033], ["H", "2i", 0.16, 0.2323, 0.5621], ["H", "2i", 0.2133, 0.9043, -0.0088], ["H", "2i", 0.2695, 0.6032, 0.5169], ["H", "2i", 0.3407, 0.8744, 0.3854], ["H", "2i", 0.3892, 0.9344, 0.9462], ["H", "2i", 0.3809, 0.8289, 0.7889], ["H", "2i", 0.4537, 0.684, 0.0352], ["H", "2i", 0.4922, 0.4958, 0.6392], ["C", "2i", 0.1101, 0.9758, 0.7038], ["C", "2i", 0.153, 0.6455, 0.0606], ["C", "2i", 0.183, 0.5569, 0.2506], ["C", "2i", 0.2482, 0.6144, 0.1444], ["C", "2i", 0.2465, 0.4893, 0.525], ["C", "2i", 0.2583, 0.024, 0.6767], ["C", "2i", 0.2644, 0.1591, 0.6035], ["C", "2i", 0.2696, 0.5261, 0.3312], ["C", "2i", 0.3313, 0.3924, 0.8381], ["C", "2i", 0.3241, 0.1323, 0.2319], ["C", "2i", 0.3912, 0.93, 0.7307], ["C", "2i", 0.4001, 0.6411, 0.1178], ["C", "2i", 0.4059, 0.1987, 0.5865], ["C", "2i", 0.4294, 0.54, 0.3029], ["C", "2i", 0.4523, 0.9046, 0.3673], ["C", "2i", 0.4616, 0.0367, 0.2934], ["C", "2i", 0.492, 0.6001, 0.1965], ["O", "2i", 0.0316, 0.0065, 0.6247], ["O", "2i", 0.0674, 0.9086, 0.7939], ["O", "2i", 0.0728, 0.5563, 0.0656], ["O", "2i", 0.1474, 0.7596, 0.9862], ["O", "2i", 0.1578, 0.1638, 0.2775], ["O", "2i", 0.1888, 0.4811, 0.4357], ["O", "2i", 0.2087, 0.5073, 0.796], ["O", "2i", 0.2582, 0.9874, -0.0067], ["O", "2i", 0.3148, 0.2799, 0.9085], ["O", "2i", 0.3764, 0.1802, 0.1319], ["O", "2i", 0.416, 0.3385, 0.5252]], "relaxed_in": "r²SCAN+rVV10", "starting_structure": "a measured one from the Crystallography Open Database"}, "values": {"mean_charges_e": {"Nd": 2.37, "H": 0.24, "C": 0.51, "O": -1.25}, "charges_of_unlike_sites_e": {"H1": 0.65, "H2": 0.08, "H3": 0.09, "H4": 0.11, "H5": 0.66, "H6": 0.07, "H7": 0.08, "H8": 0.65, "H9": 0.11, "H10": 0.1, "H11": 0.1, "C1": 1.66, "C2": 1.69, "C3": 0.0, "C4": -0.01, "C5": 1.01, "C6": 0.0, "C7": -0.01, "C8": 0.5, "C9": 1.74, "C10": 1.69, "C11": 0.0, "C12": -0.01, "C13": 0.52, "C14": -0.02, "C15": 0.0, "C16": 0.0, "C17": -0.01, "O1": -1.21, "O2": -1.26, "O3": -1.31, "O4": -1.27, "O5": -1.29, "O6": -1.16, "O7": -1.29, "O8": -1.3, "O9": -1.28, "O10": -1.27, "O11": -1.17}, "mean_basin_volumes_Å3": {"Nd": 15.9, "H": 4.7, "C": 8.6, "O": 15.8}}, "ground_state": {"method": "r²SCAN+rVV10", "program": "our DFT code", "energy_above_hull_meV_per_atom": 184, "magnetic_order_without_4f_moments": "none"}, "run_times": {"this_property": ["Our DFT code, r²SCAN+rVV10 single point with Bader charges (80 atoms, 75 k-points): 1.7 min on 16 vCPUs (AMD EPYC)."]}}